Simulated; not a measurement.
{"formula": "PrTl3", "space_group": "Pm-3m", "property": "electric field gradients and quadrupole couplings", "method": {"name": "r²SCAN", "program": "our DFT code", "known_error": "In our tests on 74 crystals, 83 quadrupole couplings of various elements lay typically 10% from the measured ones, and within 25% four times in five, though small ones can be far off."}, "notes": ["The gradients are for atoms at rest. Vzz is the tensor's principal value of largest size.", "Spin–orbit coupling is left out, which can move the gradients at and beside Tl. In our tests it moved some heavy elements' by next to nothing, and Bi's in Bi₂Se₃ by over half.", "We haven't compared a gradient at Tl with measurement, so the known error doesn't cover it.", "In our tests on five metals of lanthanides with 4f in the core, each relaxed in both codes, our DFT code's and VASP's gradients at atoms other than the lanthanide and Pt differed by up to a quarter, and small ones and their asymmetries by more.", "The remaining notes are on the crystal's structure and ground state.", "Pr is calculated as trivalent, with its 4f electrons held in the core, so their moment and levels are left out. Its PAW file is pslibrary's, regenerated with an added f projector that was set by agreement with VASP.", "The ground state's values with spin–orbit coupling are our DFT code's without it, plus the changes that VASP finds in r²SCAN, since our DFT code can't add it with our PAW files that hold 4f electrons in the core."], "caution": "The crystal's structure or ground state is in some doubt; see the notes after the results.", "values": {"sites": {"Pr": {"Vzz_1e21_V_per_m2": 0.0}, "Tl": {"Vzz_1e21_V_per_m2": 28.7, "asymmetry": 0.0, "Vzz_axis": "along ⟨100⟩"}}}, "structure": {"cell": {"a": 4.819}, "sites": [["Pr", "1a", 0, 0, 0], ["Tl", "3c", 0, 0.5, 0.5]], "relaxed_in": "r²SCAN", "starting_structure": "a measured one from the Crystallography Open Database"}, "ground_state": {"method": "r²SCAN", "program": "our DFT code", "energy_above_hull_meV_per_atom": 0, "magnetic_order_without_4f_moments": "none"}, "notes_on_the_results": {"notes": ["Among the atoms of Tl, Vzz lies along 3 different directions.", "By Löwdin's projections, Tl's p orbital along the axis of Vzz holds 0.49 electrons, and the two across it 0.66 each on average. These counts move charge from anions to cations, so they compare only between sites with like neighbours, and to about 0.03 electron. In our tests an imbalance of under 0.2 electron followed the gradient poorly.", "The remaining notes are on the crystal's structure and ground state.", "Learned potentials relaxed some other structures of this formula and put them higher, and DFT didn't calculate them, so one may still be lower.", "Spin–orbit coupling takes the ground state's density of states at the Fermi level from 0.47 to 0.59 per eV per atom."]}, "run_times": {"this_property": ["Our DFT code, r²SCAN single point with electric field gradients, 2 runs (4 atoms): 10 s (3,456 k-points) and 22 s (9,826 k-points) on 4 vCPUs (AMD EPYC).", "Our DFT code, r²SCAN single point (4 atoms, 2,048 k-points): 8 s on 4 vCPUs (AMD EPYC).", "Together these used 2.7 vCPU-minutes."]}}